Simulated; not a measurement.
{"formula": "CsCuUS4", "space_group": "P2_1/m", "property": "electric field gradients and quadrupole couplings", "method": {"name": "r²SCAN+rVV10", "program": "dft", "known_error": "In our tests on 74 crystals, none a known magnet or with a U, 83 quadrupole couplings lay typically 10% from the measured ones, but small ones can be far off, and in four salts with nearly degenerate d orbitals Fe's Mössbauer splittings were mostly 1.6 to 3 times too large."}, "notes": ["The gradients are for atoms at rest. Vzz is the tensor's principal value of largest size. A coupling is the size of eQVzz/h, for the isotope's tabulated quadrupole moment Q (Stone, IAEA, INDC(NDS)-0833, 2021). A site's number counts its element's sites in the structure's order.", "Spin–orbit coupling is left out, which can move the gradients at and beside U. In our tests it moved some heavy elements' by next to nothing, and Bi's in Bi₂Se₃ by over half.", "The gradients are those of the magnetic state, whose order, uneven filling of the orbitals or slight distortion can give a site a gradient or an asymmetry that the structure's symmetry forbids. Where it makes a site's atoms differ, the largest is given. An NQR line leaves out the hyperfine field of that order, which would split it.", "The remaining notes are on the crystal's structure and ground state.", "A partly filled 5f shell has several states in r²SCAN, and a calculation can end in one that is up to 0.1 eV per atom above the lowest, with another gap and another ranking of the magnetic orders.", "The ground state's moments on uranium are the spins alone, without the orbital moments that spin–orbit coupling brings. The real moments on uranium, and their order, may be quite different, or they may vanish.", "r²SCAN puts the filled 5f levels of uranium too high and the empty ones too low, which can close a gap, and then makes its magnetic order unreliable.", "r²SCAN+rVV10 can give a metal moments that are too large, or that the real one lacks, and can choose the wrong order."], "caution": "Some of these results are doubtful; see the notes after them.", "structure": {"cell": {"a": 6.64, "b": 5.563, "c": 9.906, "beta": 113.55}, "sites": [["Cs", "2e", 0.1831, 0.25, 0.4568], ["Cu", "2e", 0.0921, 0.25, 0.8353], ["U", "2e", 0.7131, 0.25, 0.9439], ["S", "2e", 0.1505, 0.25, 0.0764], ["S", "2e", 0.7322, 0.25, 0.6926], ["S", "4f", 0.3265, 0.5187, 0.8111]], "relaxed_in": "r²SCAN+rVV10", "starting_structure": "a calculated one from the Alexandria database"}, "values": {"sites": {"Cs": {"Vzz_1e21_V_per_m2": 6.19, "asymmetry": 0.72, "isotope": "133Cs", "quadrupole_coupling_size_MHz": 0.513, "highest_NQR_line_MHz": 0.104}, "Cu": {"Vzz_1e21_V_per_m2": -4.49, "asymmetry": 0.74, "Vzz_axis": "at 24° to its shortest bond (to S)", "isotope": "63Cu", "quadrupole_coupling_size_MHz": 23.9, "highest_NQR_line_MHz": 13.0}, "U": {"Vzz_1e21_V_per_m2": null}, "S1": {"Vzz_1e21_V_per_m2": -3.11, "asymmetry": 0.05, "isotope": "33S", "quadrupole_coupling_size_MHz": 5.22, "highest_NQR_line_MHz": 2.61}, "S2": {"Vzz_1e21_V_per_m2": 4.81, "asymmetry": 0.02, "isotope": "33S", "quadrupole_coupling_size_MHz": 8.08, "highest_NQR_line_MHz": 4.04}, "S3": {"Vzz_1e21_V_per_m2": 16.0, "asymmetry": 0.26, "isotope": "33S", "quadrupole_coupling_size_MHz": 26.8, "highest_NQR_line_MHz": 13.6}}}, "ground_state": {"method": "r²SCAN+rVV10", "program": "dft", "energy_above_hull_meV_per_atom": 61, "magnetic_order": "ferromagnetic", "kind_of_order_is_decided_in_this_method": false}, "notes_on_the_results": {"notes": ["In 10²¹ V/m², Vzz comes out as +22.5 (asymmetry 0.46) at U. That isn't given as a value, since the f shell may be partly filled, and this calculation can't be relied on for which of its orbitals are filled.", "By Löwdin's projections, Cu's d orbitals hold 9.64 electrons, and dxy + dx²−y² − (dxz + dyz)/2 − dz² is −0.05, with z along the axis of Vzz. These counts move charge from anions to cations, so they compare only between sites with like neighbours, and to about 0.03 electron. A positive imbalance makes Vzz more positive, but uneven p orbitals, which aren't counted, often outweigh it.", "At Cs, S1, S2 and S3, a coarser mesh of k-points may change the gradient by up to a quarter, or by 0.04 × 10²¹ V/m² where it is small.", "The remaining notes are on the crystal's structure and ground state.", "The crystal's relaxation moved far from the starting structure.", "The magnetic order is undecided, since the lowest states are too close to rank with confidence."]}, "run_times": {"this_property": ["r²SCAN+rVV10 single point with electric field gradients, 2 runs (14 atoms, spin-polarised): 2.2 min (280 k-points) and 6.2 min (560 k-points) on 16 vCPUs (Intel Xeon).", "r²SCAN+rVV10 single point (14 atoms, 288 k-points, spin-polarised): 1.9 min on 16 vCPUs (AMD EPYC).", "Together these used 2.8 vCPU-hours."]}}